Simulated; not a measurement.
{"material": "amorphous SiO₂/largely crystalline HfO₂ with an oxide layer of 75% Mo and 25% Ge", "family": "dipole layers between amorphous silica and largely crystalline hafnia", "design": {"dopant": "Ge", "codopant": "Mo", "share": 75}, "added_cations_1e14_per_cm2": {"Ge": 1.81, "Mo": 5.44}, "method": "Learned potentials made this structure. NEP89 quenched the two films, and PET-MAD relaxed them, and then, with every mass set to 25 u, melted the middle of the stack at 5000 K, held it at 3200 K for 4.5 ps, cooled it to 1400 K in 9 ps and then to 100 K, and relaxed it. r²SCAN at 500 eV (PAW, Γ point, dipole correction) then relaxed it for up to 12 steps, towards 0.12 eV/Å. Atoms tagged 0 stayed where the potentials put them, and those tagged 2 moved as one body. The undoped stacks' and crystalline oxides' values were calculated beforehand in the DFT code, with the same PAW files. A threshold shift is the vacuum step of a blank, which is the same stack with a layer of HfO₂, less this stack's.", "check_against_measurements": "This method missed its check: for six elements, differences between mean shifts were 0.32 V off, where 0.25 was allowed and predicting no change gives 0.44. That supports a large change's direction, and not its size. The other quantities are unchecked. No measured shift was compared for Ge. No measured shift was compared for Mo.", "limits": "There is no silicon channel, gate metal or fixed charge, and the layer was put at the interface by hand. The potentials have no explicit long-range electrostatics. PET-MAD's energies favour large dipoles more than r²SCAN's do, so it probably exaggerates differences between layers. The slab's free faces can set its gap. The melt's height is fixed by an assumed volume for each oxide, which the added thickness mostly repeats.", "note": "This is one small glass. Its step scatters from glass to glass by 0.6 to 1.2 V, depending on the layer, so only the mean of many is a prediction. A state's shares are as the DFT code divides it among the atoms, and another division would give other shares.", "zero_of_the_shifts": "The blank only adds HfO₂ to HfO₂, which should shift nothing, yet its vacuum step lies 0.26 ± 0.05 V from that of the stack with no layer, for an unknown cause. So the zero of these shifts is unsure by about that much, and those from the blank were mostly more negative than the measured ones. This layer's mean shift is negative from the blank and positive from the stack with no layer, so the calculation doesn't show which way it moves a threshold.", "threshold_shift_of_all_cells_V": {"mean": -0.179, "standard_error": 0.084, "cells": 123, "mean_from_the_stack_with_no_layer": 0.086}, "r2SCAN": {"vacuum_step_hafnia_less_silica_eV": -1.9, "slab_gap_eV": 2.421, "highest_filled_state_shares": {"Si": 0.01, "O": 0.95, "Hf": 0.0, "Ge": 0.02, "Mo": 0.01}, "lowest_empty_state_shares": {"Si": 0.01, "O": 0.38, "Hf": 0.01, "Ge": 0.01, "Mo": 0.59}, "threshold_shift_V": 0.42, "largest_force_left_eV_per_angstrom": 0.346, "dopants": {"Ge": {"effective_coordination_number": 4.85, "oxygen_bond_angstrom": 1.833, "share_of_its_oxygens_on_Si": 0.12, "share_of_its_oxygens_on_Hf": 0.38}, "Mo": {"effective_coordination_number": 4.19, "oxygen_bond_angstrom": 1.808, "share_of_its_oxygens_on_Si": 0.12, "share_of_its_oxygens_on_Hf": 0.46}}, "Si_O_Si_bridges": 46, "oxygens_on_one_Si": 4, "O_O_bonds": 0}, "structure_from_the_learned_potentials": {"cell_angstrom": [10.5, 10.5, 30.0], "elements": "Si O Si O O O O O O Si O O Si O O O Si O O O Si O O O Si O O O O O Si O Si Si Si Si Si Si O O O O O Si Si O O O Si O O Si O Si Si O O Si O Si O O O O Si O O O O O Si O O Hf O O O O O O O O Hf Hf O Hf O O Hf O O O O O O O O O Hf Hf Hf Hf Hf Hf Hf O Hf O O O O O Hf Hf Hf Hf O O O Hf O O O Hf O O O Hf O O O O O Hf Hf O O O O Hf O Hf O O Ge O Mo O O O Mo O O O O O O Ge O Mo O O O O Mo O Mo O O O O Mo O O", "tags": "001010011000010001111111000001010000111000110110110101100110010001101110211221221112112121212112221212111221111211212211222211222212122112121221111111111111111111111111111111", "positions_angstrom": [[4.132, 8.754, 5.744], [2.688, 8.373, 5.042], [8.368, 10.084, 13.041], [7.721, 10.191, 6.105], [0.139, 1.361, 20.784], [3.812, 10.216, 6.352], [1.936, 1.716, 5.862], [3.88, 3.035, 9.956], [3.492, 8.939, 12.19], [5.612, 3.394, 6.456], [0.353, 2.418, 7.952], [10.269, 0.332, 6.458], [8.254, 7.881, 8.279], [9.465, 2.96, 10.123], [8.756, 3.938, 7.714], [3.432, 5.638, 8.162], [9.342, 2.672, 8.545], [1.484, 2.304, 10.262], [2.231, 6.659, 11.915], [6.206, 1.995, 10.298], [3.499, 7.548, 11.405], [5.874, 4.6, 10.549], [7.606, 0.504, 11.914], [0.647, 4.562, 11.447], [0.407, 1.832, 6.414], [3.043, 1.366, 8.131], [9.001, 9.326, 8.262], [4.945, 4.82, 6.032], [0.233, 7.231, 5.363], [9.975, 10.384, 13.124], [9.237, 6.753, 5.802], [1.264, 6.24, 9.562], [8.638, 3.799, 6.087], [2.546, 6.866, 8.787], [3.883, 5.871, 6.607], [1.753, 7.31, 5.889], [0.903, 6.112, 11.134], [6.248, 1.338, 11.777], [7.21, 8.339, 17.497], [9.83, 2.774, 5.586], [2.514, 5.866, 5.712], [5.71, 3.415, 8.06], [0.076, 2.289, 12.451], [0.633, 1.011, 13.241], [7.04, 8.724, 5.886], [4.896, 0.613, 12.306], [7.621, 10.343, 14.456], [8.46, 1.379, 8.067], [5.445, 3.304, 9.667], [8.241, 8.59, 12.4], [4.424, 7.41, 6.632], [8.491, 7.335, 11.411], [5.634, 8.903, 5.082], [5.984, 5.658, 11.786], [0.308, 3.05, 11.06], [9.16, 6.843, 7.425], [8.917, 5.226, 5.374], [2.879, 1.795, 9.664], [8.07, 7.521, 9.836], [3.354, 1.25, 6.563], [6.888, 8.104, 7.407], [3.346, 7.816, 9.8], [7.098, 3.296, 5.79], [4.581, 2.198, 6.051], [8.854, 0.055, 7.217], [2.11, 0.564, 12.739], [3.231, 0.408, 10.406], [1.863, 7.658, 7.509], [7.513, 6.143, 11.908], [4.938, 6.857, 11.583], [3.418, 0.021, 11.956], [8.114, 7.74, 5.139], [9.193, 1.491, 24.904], [6.944, 1.503, 19.534], [8.139, 4.861, 21.183], [6.384, 1.488, 24.954], [9.194, 4.993, 24.902], [8.092, 8.414, 21.331], [1.454, 3.239, 23.142], [3.949, 8.489, 24.905], [5.354, 8.536, 21.036], [7.607, 1.281, 17.553], [1.723, 1.694, 19.39], [10.488, 10.238, 24.531], [8.316, 6.786, 19.37], [4.357, 3.21, 20.834], [3.944, 1.496, 24.9], [5.439, 4.991, 21.096], [7.821, 1.49, 23.431], [5.406, 1.369, 20.928], [3.985, 6.738, 22.945], [2.898, 1.667, 21.3], [9.2, 8.491, 24.904], [4.228, 5.264, 16.225], [0.253, 1.544, 17.616], [3.941, 4.993, 24.906], [6.383, 4.989, 24.955], [3.979, 3.246, 22.945], [6.89, 5.047, 19.563], [5.238, 6.74, 24.531], [6.906, 8.423, 19.625], [2.572, 4.991, 23.429], [9.601, 3.219, 20.829], [9.617, 6.757, 20.894], [4.314, 6.68, 20.792], [6.704, 3.24, 23.141], [10.491, 6.74, 24.526], [0.136, 8.526, 21.245], [0.533, 3.362, 19.387], [8.112, 1.6, 21.26], [8.501, 2.981, 19.047], [9.23, 3.238, 22.947], [1.704, 4.956, 19.644], [4.24, 9.947, 17.122], [7.821, 4.99, 23.43], [4.21, 10.239, 20.849], [9.233, 10.238, 22.947], [1.134, 4.99, 24.952], [7.951, 10.191, 19.546], [9.466, 10.2, 20.865], [1.134, 1.489, 24.958], [6.39, 8.491, 24.956], [6.707, 10.239, 23.139], [5.233, 3.24, 24.529], [1.93, 6.847, 16.024], [2.438, 8.506, 18.138], [6.709, 6.741, 23.144], [5.241, 10.238, 24.529], [1.457, 10.24, 23.142], [3.984, 10.236, 22.948], [5.611, 0.332, 16.102], [9.234, 6.741, 22.944], [5.893, 3.267, 19.327], [2.576, 8.491, 23.431], [2.57, 1.49, 23.432], [3.041, 3.263, 19.319], [2.909, 5.036, 21.285], [1.46, 6.742, 23.137], [0.171, 5.021, 21.118], [10.484, 3.238, 24.531], [4.482, 7.922, 16.772], [7.825, 8.49, 23.432], [1.14, 8.488, 24.954], [2.778, 8.199, 21.099], [9.164, 2.367, 17.317], [6.371, 2.573, 12.867], [0.392, 5.328, 16.295], [0.744, 6.845, 19.447], [7.147, 5.346, 17.442], [8.776, 1.965, 15.594], [5.421, 3.445, 14.147], [0.14, 9.703, 19.105], [2.413, 10.284, 19.958], [10.06, 6.936, 11.5], [2.735, 9.988, 15.625], [9.651, 6.74, 16.511], [0.661, 4.823, 14.72], [7.221, 1.043, 15.772], [0.906, 1.415, 14.808], [3.37, 6.51, 17.015], [3.851, 2.854, 14.154], [7.187, 6.864, 15.129], [9.747, 4.08, 16.939], [3.343, 6.184, 18.95], [7.778, 6.843, 16.702], [1.724, 4.915, 17.486], [1.299, 0.355, 16.256], [5.224, 10.12, 18.948], [5.778, 6.726, 19.345], [5.56, 5.071, 13.269], [0.173, 9.619, 16.319], [1.465, 8.623, 19.606], [2.656, 0.823, 17.667], [6.293, 2.854, 15.563]]}, "structure_after_r2SCAN": {"cell_angstrom": [10.5, 10.5, 30.0], "elements": "Si O Si O O O O O O Si O O Si O O O Si O O O Si O O O Si O O O O O Si O Si Si Si Si Si Si O O O O O Si Si O O O Si O O Si O Si Si O O Si O Si O O O O Si O O O O O Si O O Hf O O O O O O O O Hf Hf O Hf O O Hf O O O O O O O O O Hf Hf Hf Hf Hf Hf Hf O Hf O O O O O Hf Hf Hf Hf O O O Hf O O O Hf O O O Hf O O O O O Hf Hf O O O O Hf O Hf O O Ge O Mo O O O Mo O O O O O O Ge O Mo O O O O Mo O Mo O O O O Mo O O", "tags": "001010011000010001111111000001010000111000110110110101100110010001101110211221221112112121212112221212111221111211212211222211222212122112121221111111111111111111111111111111", "positions_angstrom": [[4.132, 8.754, 5.744], [2.688, 8.373, 5.042], [8.594, 9.981, 12.787], [7.721, 10.191, 6.105], [0.954, 0.438, 20.553], [3.812, 10.216, 6.352], [1.936, 1.716, 5.862], [3.919, 2.963, 9.993], [3.627, 8.868, 12.184], [5.612, 3.394, 6.456], [0.353, 2.418, 7.952], [10.269, 0.332, 6.458], [8.254, 7.881, 8.279], [9.535, 2.894, 10.141], [8.756, 3.938, 7.714], [3.432, 5.638, 8.162], [9.342, 2.672, 8.545], [1.522, 2.086, 10.276], [2.203, 6.641, 11.92], [6.3, 1.987, 10.282], [3.516, 7.47, 11.418], [5.904, 4.568, 10.489], [7.805, 0.493, 11.776], [0.823, 4.421, 11.403], [0.407, 1.832, 6.414], [3.043, 1.366, 8.131], [9.001, 9.326, 8.262], [4.945, 4.82, 6.032], [0.233, 7.231, 5.363], [10.221, 10.184, 12.769], [9.237, 6.753, 5.802], [1.273, 6.211, 9.548], [8.638, 3.799, 6.087], [2.546, 6.866, 8.787], [3.883, 5.871, 6.607], [1.753, 7.31, 5.889], [0.938, 5.994, 11.11], [6.436, 1.344, 11.769], [8.015, 7.317, 17.221], [9.83, 2.774, 5.586], [2.514, 5.866, 5.712], [5.71, 3.415, 8.06], [0.228, 2.185, 12.513], [0.837, 0.81, 13.11], [7.04, 8.724, 5.886], [5.122, 0.506, 12.256], [7.972, 10.168, 14.256], [8.46, 1.379, 8.067], [5.476, 3.253, 9.661], [8.32, 8.498, 12.228], [4.424, 7.41, 6.632], [8.496, 7.17, 11.348], [5.634, 8.903, 5.082], [5.971, 5.518, 11.798], [0.395, 2.912, 11.072], [9.16, 6.843, 7.425], [8.917, 5.226, 5.374], [2.957, 1.7, 9.68], [8.068, 7.409, 9.794], [3.354, 1.25, 6.563], [6.888, 8.104, 7.407], [3.358, 7.778, 9.82], [7.098, 3.296, 5.79], [4.581, 2.198, 6.051], [8.854, 0.055, 7.217], [2.344, 0.56, 12.596], [3.461, 0.307, 10.322], [1.863, 7.658, 7.509], [7.482, 6.055, 11.919], [4.903, 6.703, 11.623], [3.649, -0.06, 11.877], [8.114, 7.74, 5.139], [10.076, 0.548, 24.654], [7.694, 0.553, 19.298], [9.004, 3.939, 20.964], [7.267, 0.545, 24.705], [10.077, 4.05, 24.652], [8.979, 7.474, 21.062], [2.337, 2.297, 22.893], [4.832, 7.546, 24.656], [6.235, 7.628, 20.688], [8.242, 0.469, 17.306], [2.524, 0.8, 19.199], [11.371, 9.295, 24.281], [9.2, 5.816, 19.129], [5.194, 2.289, 20.592], [4.827, 0.553, 24.65], [6.302, 4.059, 20.858], [8.704, 0.547, 23.182], [6.242, 0.434, 20.745], [4.868, 5.796, 22.696], [3.736, 0.725, 21.035], [10.083, 7.548, 24.655], [5.084, 4.552, 15.935], [0.764, 0.641, 17.411], [4.824, 4.05, 24.656], [7.266, 4.046, 24.706], [4.862, 2.304, 22.696], [7.754, 4.052, 19.33], [6.121, 5.797, 24.281], [7.822, 7.408, 19.338], [3.456, 4.048, 23.18], [10.438, 2.303, 20.588], [10.498, 5.809, 20.657], [5.195, 5.765, 20.538], [7.587, 2.297, 22.892], [11.374, 5.797, 24.277], [1.004, 7.616, 21.008], [1.355, 2.462, 19.133], [8.957, 0.647, 20.994], [9.241, 2.182, 18.842], [10.113, 2.296, 22.698], [2.559, 4.045, 19.39], [4.793, 9.261, 16.849], [8.704, 4.047, 23.181], [5.029, 9.302, 20.567], [10.116, 9.295, 22.697], [2.017, 4.048, 24.703], [8.708, 9.253, 19.273], [10.245, 9.29, 20.599], [2.017, 0.546, 24.709], [7.273, 7.548, 24.707], [7.59, 9.296, 22.889], [6.116, 2.297, 24.279], [2.74, 6.036, 15.736], [3.141, 7.518, 17.876], [7.592, 5.798, 22.895], [6.124, 9.295, 24.28], [2.34, 9.297, 22.893], [4.867, 9.294, 22.698], [6.056, -0.175, 15.97], [10.117, 5.798, 22.695], [6.668, 2.326, 19.093], [3.459, 7.548, 23.182], [3.453, 0.548, 23.182], [3.864, 2.35, 19.084], [3.778, 4.121, 21.024], [2.343, 5.799, 22.887], [1.041, 4.075, 20.899], [11.367, 2.296, 24.282], [5.194, 7.204, 16.506], [8.708, 7.547, 23.183], [2.023, 7.546, 24.704], [3.662, 7.305, 20.866], [9.803, 1.638, 17.105], [6.543, 2.517, 12.892], [1.256, 4.468, 16.059], [1.592, 5.917, 19.246], [8.032, 4.352, 17.22], [9.14, 1.734, 15.474], [5.606, 3.298, 14.329], [0.893, 8.775, 18.863], [3.195, 9.355, 19.71], [10.031, 6.689, 11.473], [3.254, 9.323, 15.342], [10.448, 5.842, 16.134], [1.547, 3.867, 14.527], [7.586, 0.74, 15.611], [1.14, 0.78, 14.733], [4.135, 5.791, 16.793], [4.14, 2.516, 14.232], [7.884, 5.789, 14.886], [10.687, 3.274, 16.837], [4.206, 5.339, 18.688], [8.592, 5.836, 16.41], [2.63, 4.121, 17.243], [1.761, -0.414, 15.992], [5.834, 9.384, 18.651], [6.653, 5.747, 19.087], [5.536, 4.808, 13.199], [0.723, 8.778, 15.988], [2.248, 7.744, 19.404], [3.182, -0.012, 17.433], [6.604, 2.307, 15.471]]}, "run_times": ["melt and quench of 2 cells with the learned potential PET-MAD, 64 runs (174 atoms): 3,781 to 7,024 s each on 4 vCPUs (AMD EPYC, Intel Xeon).", "r²SCAN relaxation, 128 runs (174 atoms): 132 to 1,080 s each on 16 vCPUs (AMD EPYC, Intel Xeon).", "HSE06 single point, 3 runs (174 atoms): 662 to 1,084 s each on 16 vCPUs (AMD EPYC, Intel Xeon)."]}